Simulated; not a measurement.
{"material": "amorphous Y₀.₈Hf₀.₂O₁.₁₆N₀.₂₉ on GaN", "family": "amorphous insulators on GaN and silicon carbide", "design": {"channel": "GaN", "host": "Y", "guest": "Hf", "share": 0.2, "nitrogen": 0.2}, "what": "one cell of amorphous Y₀.₈Hf₀.₂O₁.₁₆N₀.₂₉", "formula": "Hf8Y32N12O46", "method": "Quenched from the melt with the learned potential PET-MAD, which also gave the vibrations, and relaxed with its cell in r²SCAN (our DFT code). The gap with vibrations is from one snapshot, so its difference from the gap at rest is noisy. A gap is at Γ. It passes over one filled level for every 20 anions, and up to as many empty ones that are spread over fewer than ten atoms. The optical permittivity is from r²SCAN in VASP.", "check_against_measurements": {"summary": "Barriers for holes were compared with 18 photoemission values from three groups, mostly of simple oxides on GaN. A change of insulator within one group's values was 0.63 eV off, against 1.03 eV for predicting no change, but among the metal oxides alone it was hardly better than predicting no change. Barriers for electrons failed the same check (1.6 eV off, no better than no change), and oxynitrides, the interface's own dipole and the other properties are unchecked.", "properties": {"barrier for holes": {"bar": "missed, with an error in a change of 0.63 eV, where 0.5 was allowed and predicting no change gives 1.03", "least_change_taken_as_resolved": "0.65 eV"}}, "failed": {"barrier for electrons": "an error in a change of 1.63 eV, against a bar of 0.50 and 1.60 for predicting no change"}}, "known_limit": "Against 12 measured cases on GaN and SiC, ten of this method's conduction edges were within about 0.8 eV, as often high as low. MgO's was about 3 eV too low, and that of an oxide of Al and Ti 1.5 eV too high. So a change in the barrier for electrons between insulators was no better than predicting none.", "caveats": ["By our own rule, a cell is partly crystallised if its cations' strongest Bragg peak is over half a perfect crystal's. Glassy ones have 0.15 to 0.4 of it, and some lie between.", "The hybrid's gaps of these glasses can miss those of real films by about 2 eV either way. Silica's is 9.9 eV against a measured 8.9 (Afanas'ev and Stesmans, 2000), and MgO's barriers on GaN are 2.3 eV for holes and 0.1 for electrons, against a measured 1.2 and 2.8 (Supardan and colleagues, 2019)."], "quench_ps": 13.8, "partly_crystallised": false, "density_g_cm3": 5.895, "optical_permittivity_zz": 4.392, "gap_ev": {"r2scan": 2.736, "hse06": 3.51, "dielectric_dependent_pbe0": 4.063, "dielectric_dependent_pbe0_with_vibrations": 3.86}, "cations": {"Hf": {"anions_around": 5.5, "median_bond_angstrom": 2.105}, "Y": {"anions_around": 6.406, "median_bond_angstrom": 2.317}}, "largest_force_left_ev_angstrom": 0.04, "structure_from_learned_potential": {"lattice_angstrom": [[11.446, 0.0, 0.0], [0.0, 11.446, 0.0], [0.0, 0.0, 11.446]], "sites_fractional": [["N", 0.8052, 0.9886, 0.0824], ["Y", 0.0568, 0.907, 0.4766], ["Y", 0.0003, 0.1527, 0.3356], ["Y", 0.1965, 0.4053, 0.9415], ["O", 0.5486, 0.0181, 0.035], ["O", 0.0805, 0.7895, 0.0661], ["Y", 0.3304, 0.0813, 0.489], ["Y", 0.9665, 0.6869, 0.1999], ["Hf", 0.8606, 0.7551, 0.6707], ["Y", 0.0762, 0.5803, 0.4824], ["O", 0.3153, 0.0177, 0.1487], ["N", 0.5791, 0.2867, 0.0751], ["Y", 0.1684, 0.9134, 0.2082], ["Y", 0.4595, 0.1595, 0.9402], ["O", 0.9972, 0.0273, 0.8742], ["O", 0.6561, 0.938, 0.4206], ["O", 0.3173, 0.7382, 0.0118], ["O", 0.2691, 0.8028, 0.767], ["Y", 0.6227, 0.4097, 0.9293], ["O", 0.5292, 0.3734, 0.6016], ["Y", 0.5756, 0.843, 0.5663], ["Hf", 0.48, 0.6722, 0.3202], ["O", 0.0172, 0.4066, 0.5462], ["O", 0.2468, 0.0742, 0.6652], ["N", 0.5217, 0.1415, 0.5169], ["Y", 0.8811, 0.5609, 0.9174], ["O", 0.1175, 0.5772, 0.2914], ["O", 0.5103, 0.2986, 0.8144], ["N", 0.2379, 0.4251, 0.135], ["Y", 0.3561, 0.4215, 0.68], ["O", 0.4837, 0.5177, 0.0057], ["O", 0.5729, 0.765, 0.9839], ["Y", 0.9128, 0.8646, 0.9508], ["O", 0.1846, 0.0164, 0.3774], ["N", 0.7503, 0.472, 0.7734], ["O", 0.1553, 0.7533, 0.5208], ["Y", 0.9036, 0.067, 0.6937], ["O", 0.4746, 0.7025, 0.4872], ["O", 0.7881, 0.8866, 0.7918], ["N", 0.7337, 0.4555, 0.5061], ["Y", 0.8529, 0.3555, 0.6357], ["Y", 0.677, 0.6659, 0.1208], ["O", 0.9984, 0.8516, 0.3001], ["Y", 0.3167, 0.71, 0.5967], ["O", 0.5239, 0.0608, 0.7745], ["Hf", 0.3608, 0.9525, 0.7448], ["O", 0.3371, 0.2765, 0.0105], ["O", 0.3871, 0.9105, 0.5695], ["Hf", 0.4227, 0.3927, 0.1298], ["O", 0.7971, 0.724, 0.2764], ["O", 0.8506, 0.0512, 0.3794], ["Y", 0.2341, 0.193, 0.156], ["N", 0.9639, 0.7057, 0.8109], ["O", 0.4728, 0.5764, 0.7108], ["O", 0.6361, 0.5689, 0.2998], ["O", 0.0705, 0.0746, 0.172], ["N", 0.665, 0.2253, 0.3273], ["O", 0.7478, 0.4925, 0.054], ["Y", 0.944, 0.1356, 0.047], ["N", 0.4035, 0.5221, 0.2672], ["O", 0.9188, 0.6737, 0.5139], ["N", 0.7028, 0.6918, 0.5918], ["O", 0.2609, 0.5269, 0.5404], ["O", 0.2243, 0.3091, 0.7688], ["Y", 0.6272, 0.9176, 0.8855], ["Y", 0.7966, 0.908, 0.2721], ["Y", 0.6628, 0.1315, 0.1493], ["Y", 0.2563, 0.6196, 0.1581], ["N", 0.7464, 0.1741, 0.6266], ["Hf", 0.7764, 0.6041, 0.4232], ["Y", 0.4377, 0.6686, 0.8778], ["O", 0.1254, 0.2926, 0.3058], ["Hf", 0.6973, 0.1069, 0.4547], ["O", 0.3331, 0.7699, 0.2544], ["Y", 0.2649, 0.4116, 0.3601], ["O", 0.2627, 0.5575, 0.8381], ["Hf", 0.5754, 0.2039, 0.6729], ["Y", 0.0314, 0.4103, 0.1826], ["O", 0.5667, 0.7912, 0.2219], ["Y", 0.1519, 0.7088, 0.8903], ["N", 0.8902, 0.2673, 0.1795], ["O", 0.303, 0.2858, 0.5108], ["O", 0.1026, 0.2417, 0.999], ["O", 0.385, 0.2758, 0.2731], ["O", 0.8459, 0.7069, 0.0415], ["O", 0.3102, 0.0366, 0.8922], ["Y", 0.4349, 0.8708, 0.1077], ["O", 0.5037, 0.8322, 0.7613], ["O", 0.9876, 0.235, 0.7372], ["O", 0.9188, 0.9009, 0.6024], ["Y", 0.1249, 0.2618, 0.6006], ["Y", 0.5202, 0.3148, 0.4165], ["Hf", 0.6383, 0.5288, 0.644], ["O", 0.8904, 0.5139, 0.2916], ["Y", 0.1557, 0.1371, 0.8428], ["O", 0.0244, 0.1121, 0.5332], ["O", 0.0471, 0.5274, 0.0128], ["Y", 0.7478, 0.389, 0.2294]]}, "structure_after_r2scan": {"lattice_angstrom": [[11.694, 0.105, -0.512], [0.105, 11.247, 0.035], [-0.512, 0.035, 11.111]], "sites_fractional": [["N", 0.8, 0.0307, 0.9825], ["Y", 0.1206, 0.9264, 0.5271], ["Y", 0.9855, 0.1245, 0.3018], ["Y", 0.1674, 0.4037, 0.9315], ["O", 0.5621, 0.027, 0.0464], ["O", 0.0903, 0.7626, 0.092], ["Y", 0.3579, 0.1038, 0.4173], ["Y", 0.9661, 0.6988, 0.2257], ["Hf", 0.8673, 0.751, 0.6727], ["Y", 0.0804, 0.5726, 0.4939], ["O", 0.3262, 0.0223, 0.2057], ["N", 0.5731, 0.3069, 0.0703], ["Y", 0.1747, 0.9057, 0.2255], ["Y", 0.4687, 0.1705, 0.9405], ["O", 0.049, 0.9626, 0.8655], ["O", 0.7258, 0.9567, 0.5216], ["O", 0.3132, 0.7856, 0.0167], ["O", 0.2887, 0.8004, 0.7568], ["Y", 0.5872, 0.4398, 0.9176], ["O", 0.5219, 0.3803, 0.5871], ["Y", 0.5847, 0.8505, 0.5759], ["Hf", 0.4719, 0.664, 0.3218], ["O", 0.0152, 0.4017, 0.565], ["O", 0.2161, 0.046, 0.6608], ["N", 0.5426, 0.1503, 0.4915], ["Y", 0.8592, 0.566, 0.9241], ["O", 0.1124, 0.5664, 0.2974], ["O", 0.4979, 0.2999, 0.8], ["N", 0.2214, 0.4196, 0.1345], ["Y", 0.3551, 0.389, 0.6726], ["O", 0.4466, 0.528, 0.0156], ["O", 0.5662, 0.7828, 0.9911], ["Y", 0.9141, 0.8716, 0.9544], ["O", 0.1784, 0.0347, 0.3826], ["N", 0.7369, 0.4724, 0.7766], ["O", 0.1673, 0.7406, 0.5329], ["Y", 0.8858, 0.0472, 0.6864], ["O", 0.4879, 0.6855, 0.4973], ["O", 0.7864, 0.8808, 0.7718], ["N", 0.7228, 0.4516, 0.5137], ["Y", 0.8531, 0.3601, 0.6506], ["Y", 0.6797, 0.6952, 0.1374], ["O", 0.0204, 0.8614, 0.3308], ["Y", 0.3369, 0.6909, 0.5964], ["O", 0.5306, 0.0639, 0.7601], ["Hf", 0.3732, 0.9565, 0.7257], ["O", 0.3321, 0.2643, 0.0118], ["O", 0.3934, 0.9294, 0.5457], ["Hf", 0.4146, 0.3873, 0.1259], ["O", 0.7972, 0.744, 0.2981], ["O", 0.8028, 0.0404, 0.3068], ["Y", 0.2225, 0.1918, 0.1537], ["N", 0.9606, 0.6997, 0.8231], ["O", 0.4635, 0.5619, 0.7395], ["O", 0.6379, 0.5679, 0.2919], ["O", 0.0633, 0.0544, 0.1422], ["N", 0.6826, 0.2529, 0.3162], ["O", 0.7166, 0.5253, 0.0411], ["Y", 0.9386, 0.1683, 0.9961], ["N", 0.4154, 0.498, 0.2834], ["O", 0.9208, 0.6676, 0.5111], ["N", 0.7099, 0.6902, 0.5819], ["O", 0.2661, 0.516, 0.5399], ["O", 0.2155, 0.3005, 0.7597], ["Y", 0.6396, 0.9326, 0.8893], ["Y", 0.8547, 0.8829, 0.412], ["Y", 0.707, 0.1257, 0.1442], ["Y", 0.2422, 0.6241, 0.1285], ["N", 0.748, 0.1928, 0.627], ["Hf", 0.7747, 0.5941, 0.4244], ["Y", 0.4202, 0.6895, 0.892], ["O", 0.1132, 0.2748, 0.3062], ["Hf", 0.7088, 0.129, 0.4483], ["O", 0.3229, 0.7516, 0.2644], ["Y", 0.263, 0.4068, 0.3562], ["O", 0.223, 0.591, 0.9113], ["Hf", 0.581, 0.2107, 0.66], ["Y", 0.0206, 0.4081, 0.1867], ["O", 0.5527, 0.7961, 0.2423], ["Y", 0.1471, 0.7676, 0.8801], ["N", 0.8803, 0.2569, 0.1553], ["O", 0.2902, 0.266, 0.5167], ["O", 0.1124, 0.2224, 0.9861], ["O", 0.3793, 0.2618, 0.2833], ["O", 0.8468, 0.724, 0.0578], ["O", 0.3383, 0.0274, 0.8882], ["Y", 0.4392, 0.8979, 0.1146], ["O", 0.5091, 0.8285, 0.7495], ["O", 0.988, 0.199, 0.7465], ["O", 0.9546, 0.8835, 0.6031], ["Y", 0.1133, 0.2359, 0.583], ["Y", 0.549, 0.3556, 0.3962], ["Hf", 0.629, 0.5361, 0.6384], ["O", 0.8822, 0.517, 0.2858], ["Y", 0.1667, 0.1127, 0.8414], ["O", 0.9779, 0.0987, 0.5065], ["O", 0.9932, 0.4487, 0.9906], ["Y", 0.7407, 0.3959, 0.1976]]}, "run_times": ["r²SCAN and HSE06 on the channel's crystal in our DFT code (4 atoms): 11 s on 16 vCPUs (Intel Xeon).", "melt, quench and vibrations of the glass with PET-MAD, 6 runs (98 atoms): 1,075 to 2,296 s each on 4 vCPUs (AMD EPYC, Intel Xeon).", "r²SCAN relaxation of the glass in our DFT code, 6 runs (98 atoms): 139 to 633 s each on 16 vCPUs (Intel Xeon).", "levels of the glass in our DFT code, once with HSE06 and twice with dielectric-dependent PBE0, 6 runs (98 atoms): 383 to 895 s each on 16 vCPUs (Intel Xeon).", "melt and quench of the insulator on the channel with PET-MAD, 10 runs (282 atoms): 648 to 1,760 s each on 16 vCPUs (AMD EPYC, Intel Xeon).", "r²SCAN relaxation of the stack in our DFT code, 10 runs (372 atoms): 588 to 2,062 s each on 16 vCPUs (Intel Xeon)."]}